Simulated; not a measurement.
{"formula": "Ni6InBi", "space_group": "P4/mmm", "property": "relaxed structure and formation energy", "method": {"name": "r²SCAN", "program": "dft", "known_error": "On magnetic metals in our tests, it missed measured formation enthalpies by 0.08 eV per atom and volumes by 2% on average. Its competing phases and elements may have used any of our builds. Put on one zero, their energies agreed within 0.13 meV per atom in nine of ten, but about one magnetic run in fifty ended in another state."}, "notes": ["The values with spin–orbit coupling rest on a further run, with no atom moved and the spins started along c. All the others leave it out. In our tests on four compounds of Pb, formation energies lay 0.12 eV per atom below measured enthalpies on average without the coupling, and 0.03 below with it.", "The hull is built from a list of measured and predicted phases of these elements, in the same method. Most of those were relaxed by a learned potential and then loosely by DFT, which in a few left the potential's cell as it was.", "In our tests the cohesive energies of 22 transition metals missed by 0.4 eV per atom on average, and a compound carries its elements' errors in proportion.", "Without spin–orbit coupling, which lowers free atoms of Tl, Pb, Bi and Po, the cohesive energy is too high.", "The states at the Fermi level are averaged over about 0.1 eV.", "A label such as Ni1 counts that element's sites, in the structure's order.", "Our list of phases has no other structure of this formula, so none was compared."], "caution": "Some of these results are doubtful; see the notes after them.", "values": {"formation_energy_eV_per_atom": 0.075, "energy_above_hull_meV_per_atom": 130, "cohesive_energy_eV_per_atom": 4.0, "band_gap_eV": 0.0, "states_at_fermi_level_per_eV_per_atom": 0.56, "unenhanced_sommerfeld_coefficient_mJ_per_K2_per_mol_of_atoms": 1.33, "density_g_per_cm3": 10.75, "volume_Å3_per_atom": 13.05, "magnetic_order": "ferromagnetic", "kind_of_order_is_decided_in_this_method": false, "net_moment_μB_per_formula_unit": 0.3, "formation_energy_with_spin_orbit_eV_per_atom": 0.098, "band_gap_with_spin_orbit_eV": 0.0, "states_at_fermi_level_with_spin_orbit_per_eV_per_atom": 0.58, "dimensions_of_bonding": 3, "is_polar": false, "nearest_neighbours_Å": {"Ni–In": 2.62, "Ni–Ni": 2.62, "Ni–Bi": 2.64}, "neighbours": {"Ni1": "8 Ni at 2.62 Å and 4 In at 2.64 Å [cuboctahedron]", "Ni2": "4 Bi at 2.64 Å and 8 Ni at 2.67 Å [cuboctahedron]", "Ni3": "8 Ni (2 at 2.62, 4 at 2.64 and 2 at 2.67 Å), 2 In at 2.62 Å and 2 Bi at 2.67 Å [cuboctahedron]", "In": "12 Ni (8 at 2.62 and 4 at 2.64 Å) [cuboctahedron]", "Bi": "12 Ni (4 at 2.64 and 8 at 2.67 Å) [cuboctahedron]"}, "shortest_distances_of_other_pairs_Å": {"In–Bi": 3.74, "In–In": 3.74, "Bi–Bi": 3.74}, "lowest_mixture_of_other_formulas": [{"formula": "Ni", "share_of_atoms": 0.625}, {"formula": "NiIn", "space_group": "P6/mmm", "share_of_atoms": 0.25, "formation_energy_eV_per_atom": -0.222, "structure_is_from": "the Materials Project"}, {"formula": "Bi", "share_of_atoms": 0.125}], "energy_above_that_mixture_meV_per_atom": 130}, "structure": {"cell": {"a": 3.738, "c": 7.474}, "sites": [["Ni", "1a", 0, 0, 0], ["Ni", "1b", 0, 0, 0.5], ["Ni", "4i", 0, 0.5, 0.2449], ["In", "1c", 0.5, 0.5, 0], ["Bi", "1d", 0.5, 0.5, 0.5]], "relaxed_in": "r²SCAN", "before_relaxation": {"source": "a guess, made by putting other elements into a known structure and scaling its cell", "space_group": "P4/mmm", "cell": {"a": 3.754, "c": 7.481}, "sites": [["Ni", "1a", 0, 0, 0], ["Ni", "1b", 0, 0, 0.5], ["Ni", "4i", 0, 0.5, 0.2662], ["In", "1c", 0.5, 0.5, 0], ["Bi", "1d", 0.5, 0.5, 0.5]]}}, "notes_on_the_results": {"notes": ["DFT reaches this structure both by itself and after a learned potential has taken the relaxation's first steps. No distortion of lower symmetry was looked for, except any that an order of spins or orbitals brings, so the crystal may be unstable against one.", "The formation energy is relative to ferromagnetic fcc Ni, tetragonal In and rhombohedral Bi.", "The magnetic order is undecided, since the lowest states are too close to rank with confidence. DFT often gives a metal weak moments that the real one lacks, so this one's may not be real."]}, "run_times": {"relaxation_and_ground_state": ["The learned potential PET-OMat, first guess at the structure, which DFT may not use (8 atoms): 10 s on 4 vCPUs (AMD EPYC).", "r²SCAN single point, 13 runs: from 7 s (8 atoms, 294 k-points, light settings) to 39 s (16 atoms, 196 k-points, spin-polarised, light settings) on 4 vCPUs, summing to 3.7 min.", "r²SCAN single point (16 atoms, 150 k-points, spin-polarised, light settings): 22 s on 16 vCPUs (AMD EPYC).", "r²SCAN relaxation (8 atoms, 384 k-points, spin-polarised, 5 steps): 10 s on 16 vCPUs (AMD EPYC).", "r²SCAN relaxation (8 atoms, 150 k-points, 5 steps): 15 s on 4 vCPUs (AMD EPYC).", "r²SCAN single point with band energies (8 atoms, 968 k-points, bands at 205 k-points, spin-polarised): 15 s on 16 vCPUs (AMD EPYC).", "r²SCAN single point with density of states (8 atoms, 216 k-points, 1,728-point k-mesh for the density of states, spin-polarised): 12 s on 16 vCPUs (AMD EPYC).", "r²SCAN+SOC single point with density of states (8 atoms, 216 k-points, 1,728-point k-mesh for the density of states): 31 s on 16 vCPUs (AMD EPYC).", "Together these used 41 vCPU-minutes."]}}